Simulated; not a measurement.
{"formula": "LaPtAuSn2", "space_group": "P2_1/m", "property": "Mössbauer parameters", "of": {"nucleus": "119Sn"}, "method": {"name": "r²SCAN", "program": "dft", "known_error": "In our tests its isomer shifts missed 27 measured ones by 0.12 mm/s on average, and its splittings were typically a quarter off, and too large for tin(II)."}, "notes": ["The parameters are for atoms at rest. Velocities are for the γ ray of 23.87 keV. The splitting has the sign of eQVzz, for the excited level's tabulated quadrupole moment Q of −132 mb (Stone, IAEA, INDC(NDS)-0833, 2021). A site's number counts its element's sites in the structure's order.", "The isomer shift is against CaSnO₃ or SnO₂, from the density at the nucleus by a straight line that is fitted to the measured shifts of 27 sites. How well it ranks similar crystals hasn't been tested.", "Spin–orbit coupling is left out, which can move the gradients at and beside Pt, Au and Sn. In our tests it moved some heavy elements' by next to nothing, and Bi's in Bi₂Se₃ by over half."], "values": {"sites": {"Sn1": {"isomer_shift_mm_per_s": 1.73, "quadrupole_splitting_mm_per_s": 0.12, "Vzz_1e21_V_per_m2": -1.41, "asymmetry": 0.01, "Vzz_axis": "at 27° to its shortest bond (to Pt)"}, "Sn2": {"isomer_shift_mm_per_s": 1.59, "quadrupole_splitting_mm_per_s": 0.73, "Vzz_1e21_V_per_m2": -8.82, "asymmetry": 0.06, "Vzz_axis": "along c"}}, "mean_isomer_shift_mm_per_s": 1.66}, "structure": {"cell": {"a": 4.667, "b": 4.652, "c": 10.795, "beta": 90.69}, "sites": [["La", "2e", 0.2389, 0.25, 0.2479], ["Pt", "2e", 0.2509, 0.25, 0.6212], ["Au", "2e", 0.78, 0.25, 0.0006], ["Sn", "2e", 0.278, 0.25, 0.8626], ["Sn", "2e", 0.7482, 0.25, 0.5003]], "relaxed_in": "r²SCAN", "starting_structure": "a calculated one from the Open Quantum Materials Database"}, "ground_state": {"method": "r²SCAN", "program": "dft", "energy_above_hull_meV_per_atom": 0, "magnetic_order": "none"}, "notes_on_the_results": {"notes": ["By Löwdin's projections, Sn1's valence shell holds 1.47 s and 3.07 p electrons, of which the p orbital along the axis of Vzz holds 1.01 electrons, and the two across it 1.03 each on average; Sn2's valence shell holds 1.38 s and 2.80 p electrons, of which the p orbital along the axis of Vzz holds 1.04 electrons, and the two across it 0.88 each on average. These counts move charge from anions to cations, so they compare only between sites with like neighbours, and to about 0.03 electron. In our tests an imbalance of under 0.2 electron followed the gradient poorly. In a few test crystals an s electron was worth about +3.6 mm/s of shift, and a p electron −0.4."]}, "run_times": {"this_property": ["r²SCAN single point with electric field gradients, 2 runs (10 atoms): 24 s (784 k-points) and 40 s (1,690 k-points) on 16 vCPUs (AMD EPYC).", "r²SCAN single point (10 atoms, 384 k-points): 19 s on 16 vCPUs (AMD EPYC).", "Together these used 22 vCPU-minutes."]}}